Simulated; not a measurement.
{"formula": "Ba5Nb4O15", "space_group": "P-3m1", "property": "relaxed structure and ground state", "method": {"name": "PBEsol", "program": "VASP 6.6.1", "in_general": "The crystal is relaxed with density functional theory in VASP, a plane-wave PAW code, using PBEsol, a GGA functional, with spin. DFT starts from a learned potential's guess (PET-MAD or PET-OMat) where that lies near the starting structure, and from the starting structure too where the guess goes far. A few collinear magnetic orders are tried wherever a moment survives, and the relaxation keeps the starting symmetry unless such an order lowers it. All this is at 0 K, for perfectly ordered crystals, without zero-point energy, spin–orbit coupling, a Hubbard U or long-range dispersion forces. VASP gives the energies, forces and stresses, and our own optimiser moves the atoms and the cell, with the stress corrected for the finite cutoff."}, "values": {"volume_Å3_per_atom": 14.08, "density_g_per_cm3": 6.38, "formation_energy_eV_per_atom": -3.027, "band_gap_eV": 2.74, "least_direct_gap_eV": 2.78, "magnetic_order": "none"}, "structure": {"cell": {"a": 5.768, "c": 11.726}, "sites": [["Ba", "1a", 0, 0, 0], ["Ba", "2d", "1/3", "2/3", 0.2097], ["Ba", "2d", "1/3", "2/3", 0.5705], ["Nb", "2c", 0, 0, 0.3172], ["Nb", "2d", "1/3", "2/3", 0.8949], ["O", "3e", 0.5, 0, 0], ["O", "6i", 0.1649, 0.8351, 0.3881], ["O", "6i", 0.1685, 0.8315, 0.8076]], "relaxed_in": "PBEsol", "starting_structure": "a measured one from the Crystallography Open Database", "before_relaxation": {"space_group": "P-3m1", "cell": {"a": 5.795, "c": 11.788}, "sites": [["Ba", "1a", 0, 0, 0], ["Ba", "2d", "1/3", "2/3", 0.2086], ["Ba", "2d", "1/3", "2/3", 0.5728], ["Nb", "2c", 0, 0, 0.3187], ["Nb", "2d", "1/3", "2/3", 0.8959], ["O", "3e", 0.5, 0, 0], ["O", "6i", 0.163, 0.837, 0.3858], ["O", "6i", 0.1707, 0.8293, 0.8065]]}}, "measured": ["Measured at 298 K: a = 5.795 Å and c = 11.788 Å (Hojamberdiev et al., Dalton Transactions, 2016; COD 7039788). The relaxed volume is 1.4% smaller. In the measured cell, the relaxed fractional coordinates put every atom within 0.04 Å of its measured place."], "notes_on_the_results": {"notes": ["Relaxed Ba₅Nb₄O₁₅: space group P-3m1, 24 atoms in the primitive cell, 14.08 Å³ per atom, 6.38 g/cm³", "Neighbours: Ba1 and Ba2 have 12 O at 2.68 to 2.97 Å [BaO₁₂ cuboctahedron]. Ba3 has 12 O (3 at 2.72, 6 at 2.92 and 3 at 3.23 Å) [BaO₁₂ anticuboctahedron]. Nb1 has 6 O (3 at 1.84 and 3 at 2.23 Å) [NbO₆ octahedron, uneven bonds, angles 82 to 101°]. Nb2 has 6 O (3 at 1.94 and 3 at 2.07 Å) [NbO₆ octahedron, angles 88 to 95°]. O1 has 2 Nb at 2.07 Å (180° apart) and 4 Ba (2 at 2.88 and 2 at 2.97 Å). O2 has 1 Nb at 1.84 Å and 4 Ba (1 at 2.68, 1 at 2.72 and 2 at 2.92 Å). O3 has 2 Nb at 1.94 and 2.23 Å (171° apart) and 4 Ba (1 at 2.81, 2 at 2.89 and 1 at 3.23 Å). The shortest Ba–Nb distance is 3.55 Å and Ba–Ba 3.72 Å.", "Formation energy: −3.027 eV per atom, from bcc Ba (space group Im-3m), bcc Nb (space group Im-3m) and O₂ molecules.", "Magnetism: no moments survive from a start with parallel spins.", "Band gap (PBEsol): 2.74 eV, indirect, from A to Γ. At their nearest, the two edges' k-points lie 0.27 Å⁻¹ apart. The least direct gap is 2.78 eV, at A."]}, "run_times": {"this_calculation": ["VASP, PBEsol single point, 2 runs (24 atoms): 66 s (75 k-points) and 73 s (36 k-points, spin-polarised, light settings) on 32 vCPUs (AMD EPYC).", "The learned potential PET-OMat, finite-difference Hessian to precondition DFT's relaxation (24 atoms): 14 s on 4 vCPUs (AMD EPYC).", "VASP, PBEsol relaxation (24 atoms, 36 k-points, 4 steps): 2.4 min on 32 vCPUs (AMD EPYC).", "VASP, PBEsol single point with band energies (24 atoms, 36 k-points, bands at 56 k-points): 2.7 min on 32 vCPUs (Intel Xeon).", "Together these used 4.0 vCPU-hours."]}}